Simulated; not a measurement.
{"formula": "Ba2Zn2Sn", "space_group": "Cmmm", "property": "relaxed structure and formation energy", "method": {"name": "r²SCAN", "program": "dft", "known_error": "On alloys and other crystals with few anions or none in our tests, it missed measured formation enthalpies by 0.05 eV per atom and volumes by 1.5% on average. Its competing phases and elements may have used any of our builds. Put on one zero, their energies agreed within 0.13 meV per atom in nine of ten, but about one magnetic run in fifty ended in another state."}, "notes": ["The values with spin–orbit coupling rest on a further run, with no atom moved. All the others leave it out.", "The hull is built from a list of measured and predicted phases of these elements, in the same method. Most of those were relaxed by a learned potential and then loosely by DFT, which in a few left the potential's cell as it was.", "The states at the Fermi level are averaged over about 0.1 eV.", "The formation energy is relative to bcc Ba, hcp Zn and grey Sn.", "Our list of phases has no other structure of this formula, so none was compared.", "r²SCAN puts grey tin, the reference for Sn, about 0.1 eV per atom too far below white tin, the metal (against the real difference in Mehl et al., arXiv:2010.07168). So a metal's formation energy can be about 0.1 eV too high for each Sn atom, as our fit to measured intermetallics also finds, with a wide scatter. That changes its energy above the hull only where elemental Sn is a competing phase."], "values": {"formation_energy_eV_per_atom": -0.39, "energy_above_hull_meV_per_atom": 148, "cohesive_energy_eV_per_atom": 2.45, "band_gap_eV": 0.0, "states_at_fermi_level_per_eV_per_atom": 0.49, "unenhanced_sommerfeld_coefficient_mJ_per_K2_per_mol_of_atoms": 1.15, "density_g_per_cm3": 5.58, "volume_Å3_per_atom": 31.17, "magnetic_order": "none", "formation_energy_with_spin_orbit_eV_per_atom": -0.393, "band_gap_with_spin_orbit_eV": 0.0, "states_at_fermi_level_with_spin_orbit_per_eV_per_atom": 0.49, "dimensions_of_bonding": 3, "is_polar": false, "nearest_neighbours_Å": {"Zn–Zn": 2.77, "Zn–Sn": 3.1, "Ba–Zn": 3.41}, "neighbours": {"Ba": "6 Zn (2 at 3.41 and 4 at 3.50 Å), 1 Ba at 3.52 Å and 4 Sn at 3.68 Å", "Zn": "2 Zn at 2.77 Å (123° apart), 1 Sn at 3.10 Å and 6 Ba (2 at 3.41 and 4 at 3.50 Å)", "Sn": "2 Zn at 3.10 Å (180° apart) and 8 Ba at 3.68 Å"}, "lowest_mixture_of_other_formulas": [{"formula": "Ba2Sn", "space_group": "Pnma", "share_of_atoms": 0.4, "formation_energy_eV_per_atom": -0.769, "structure_is_from": "the Materials Project"}, {"formula": "BaZn5", "space_group": "Cmcm", "share_of_atoms": 0.4, "formation_energy_eV_per_atom": -0.26, "structure_is_from": "the Materials Project"}, {"formula": "BaZnSn", "space_group": "P6_3/mmc", "share_of_atoms": 0.2, "formation_energy_eV_per_atom": -0.636, "structure_is_from": "the Materials Project"}], "energy_above_that_mixture_meV_per_atom": 148}, "structure": {"cell": {"a": 4.861, "b": 15.046, "c": 4.261}, "sites": [["Ba", "4i", 0, 0.1171, 0], ["Zn", "4j", 0, 0.294, 0.5], ["Sn", "2c", 0.5, 0, 0.5]], "relaxed_in": "r²SCAN", "before_relaxation": {"source": "a calculated one from the Alexandria database", "space_group": "Cmmm", "cell": {"a": 4.969, "b": 15.503, "c": 4.114}, "sites": [["Ba", "4i", 0, 0.1176, 0], ["Zn", "4j", 0, 0.293, 0.5], ["Sn", "2c", 0.5, 0, 0.5]]}}, "notes_on_the_results": {"notes": ["DFT reaches this structure both by itself and after a learned potential has taken the relaxation's first steps. No distortion of lower symmetry was looked for, except any that an order of spins or orbitals brings, so the crystal may be unstable against one.", "No lower state came from starting with parallel spins."]}, "run_times": {"relaxation_and_ground_state": ["The learned potential PET-MAD, first guess at the structure, which DFT may not use (5 atoms): 14 s on 4 vCPUs (Intel Xeon).", "r²SCAN single point, 6 runs (5 atoms): from 6 s (224 k-points, light settings) to 11 s (576 k-points) on 4 vCPUs (AMD EPYC), summing to 55 s.", "r²SCAN relaxation, 2 runs (5 atoms): 9 s (96 k-points, 3 steps) and 24 s (240 k-points, 8 steps) on 4 vCPUs (AMD EPYC).", "r²SCAN relaxation (5 atoms, 576 k-points, 5 steps): 8 s on 16 vCPUs (AMD EPYC).", "r²SCAN single point with band energies (5 atoms, 280 k-points, bands at 262 k-points): 8 s on 16 vCPUs (AMD EPYC).", "r²SCAN single point with density of states (5 atoms, 140 k-points, 1,120-point k-mesh for the density of states): 12 s on 4 vCPUs (AMD EPYC).", "r²SCAN+SOC single point with density of states (5 atoms, 140 k-points, 1,120-point k-mesh for the density of states): 15 s on 16 vCPUs (AMD EPYC).", "Together these used 16 vCPU-minutes."]}}